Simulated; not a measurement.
{"formula": "MgIn2S4", "space_group": "Imma", "property": "the elastic constants, and the bulk, shear and Young's moduli", "method": {"name": "small strains, starting from the crystal as relaxed in PBEsol", "program": "our DFT code", "run_in": "PBEsol", "as_run": ["Our DFT code strained the relaxed crystal, in PBEsol."], "by_quantity": ["elastic constant C₁₁, elastic constant C₁₂, elastic constant C₁₃, elastic constant C₃₃, elastic constant C₄₄, elastic constant C₆₆: PBEsol; in the model cell's axes, which needn't be the real crystal's"], "in_general": "The cell is strained slightly along each independent direction, its atoms are relaxed, and the elastic constants are read from the stresses, in the ground state's own method and magnetic order. The moduli are Hill's means for a dense polycrystal at 0 K. They say how a perfect crystal gives at first, and nothing of when it yields or breaks. Our DFT code, VASP or ABINIT gives the forces and stresses, and our own scripts fit the constants to them. Outside our DFT code they also relax the atoms, and they correct VASP's stress for its cutoff.", "caveats": ["The real crystal is a cubic spinel that is mostly inverse, with Mg and In mixed on the octahedral sites. This is an ordered model of the wholly inverse one, in Imma, whose a and b axes lie at 45° to the cube's."]}, "notes": ["Our DFT code strained the relaxed crystal, in PBEsol."], "structure": {"cell": {"a": 7.623, "b": 7.545, "c": 10.684}, "sites": [["Mg", "4a", 0, 0, 0], ["In", "4c", 0.25, 0.25, 0.25], ["In", "4e", 0, 0.25, 0.6152], ["S", "8h", 0, 0.0123, 0.2412], ["S", "8i", 0.2274, 0.25, 0.0083]], "relaxed_in": "PBEsol", "starting_structure": "a guess, made by putting its elements into the structure of NiFe2O4 from the Materials Project"}, "values": {"bulk_modulus_in_GPa": 72, "shear_modulus_in_GPa": 26, "Young's_modulus_in_GPa": 70}, "notes_on_the_results": {"notes": ["Elastic constants in GPa (atoms relaxed under strains of about 1%, x along a and y in the plane of a and b): C₁₁ = 122, C₁₂ = 38.5, C₁₃ = 62.5, C₂₂ = 110, C₂₃ = 61.7, C₃₃ = 91.9, C₄₄ = 37.8, C₅₅ = 39.8, C₆₆ = 14.6.", "A polycrystal, by Hill's mean: bulk modulus 72.1 GPa, shear modulus 26.3 GPa, Young's modulus 70.4 GPa, Poisson's ratio 0.34."]}, "run_times": {"this_calculation": ["Our DFT code, PBEsol relaxation in a fixed cell for the elastic constants, 7 runs (14 atoms, 192 k-points): from 7 s (2 steps) to 25 s (3 steps) on 16 vCPUs, summing to 1.9 min."]}}